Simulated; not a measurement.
{"formula": "SrMgCl4", "space_group": "I4_1/a", "property": "electric field gradients and quadrupole couplings", "method": {"name": "r²SCAN+rVV10", "program": "dft", "known_error": "In our tests on 74 crystals, 83 quadrupole couplings of various elements lay typically 10% from the measured ones, and within 25% four times in five, though small ones can be far off."}, "notes": ["The gradients are for atoms at rest. Vzz is the tensor's principal value of largest size. A coupling is the size of eQVzz/h, for the isotope's tabulated quadrupole moment Q (Stone, IAEA, INDC(NDS)-0833, 2021).", "The remaining notes are on the crystal's structure and ground state.", "The gap of a halide in r²SCAN+rVV10 is typically 25 to 35% too narrow, by our tests."], "structure": {"origin_choice": 2, "cell": {"a": 6.585, "c": 14.195}, "sites": [["Sr", "4a", 0, 0.25, 0.125], ["Mg", "4b", 0, 0.25, 0.625], ["Cl", "16f", 0.1656, 0.0102, 0.2904]], "relaxed_in": "r²SCAN+rVV10", "starting_structure": "a calculated one, made by putting other elements into a structure from the Materials Project or the Crystallography Open Database and relaxing it with the learned potential PET-OMat"}, "values": {"sites": {"Sr": {"Vzz_1e21_V_per_m2": -0.59, "asymmetry": 0.0, "isotope": "87Sr", "quadrupole_coupling_size_MHz": 4.33, "highest_NQR_line_MHz": 0.722}, "Mg": {"Vzz_1e21_V_per_m2": 0.87, "asymmetry": 0.0, "isotope": "25Mg", "quadrupole_coupling_size_MHz": 4.17, "highest_NQR_line_MHz": 1.25}, "Cl": {"Vzz_1e21_V_per_m2": 5.72, "asymmetry": 0.74, "Vzz_axis": "towards a neighbouring Mg", "isotope": "35Cl", "quadrupole_coupling_size_MHz": 11.3, "highest_NQR_line_MHz": 6.14}}}, "ground_state": {"method": "r²SCAN+rVV10", "program": "dft", "energy_above_hull_meV_per_atom": 32, "magnetic_order": "none"}, "notes_on_the_results": {"notes": ["By Löwdin's projections, Cl's p orbital along the axis of Vzz holds 1.84 electrons, and the two across it 1.90 each on average. These counts move charge from anions to cations, so they compare only between sites with like neighbours, and to about 0.03 electron. In our tests an imbalance of under 0.2 electron followed the gradient poorly."]}, "run_times": {"this_property": ["r²SCAN+rVV10 single point with electric field gradients (12 atoms, 128 k-points): 24 s on 4 vCPUs (Intel Xeon).", "r²SCAN+rVV10 single point (12 atoms, 128 k-points): 33 s on 4 vCPUs (Intel Xeon).", "Together these used 3.8 vCPU-minutes."]}}